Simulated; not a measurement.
{"material": "Pm-3m FeNi₃(111) on Fd-3m MgCu₂(111)", "family": "joints between two conductors", "design": {"substrate": "MgCu2", "film": "FeNi3", "fit": 1}, "method": "One abrupt interface between two stoichiometric slabs in vacuum, at 0 K, with the film strained to the substrate. Indices are on the axes of each space group's standard setting. Each crystal was relaxed beforehand in r²SCAN+rVV10 in VASP. The learned potential PET-MAD ranked its faces and endings, and with D3 chose the arrangement, and but for magnetic metals and some other magnets set the film's thinning and inner displacements and each slab's far face, which DFT holds as they are. r²SCAN+rVV10 in our DFT code (PAW, 480 eV, dipole correction) relaxed up to 6 Å on each side of the interface, and the same atoms of each slab alone, for up to three pairs of endings. The values are those of the pair with the highest work of separation less the cost of its two cuts, which is the potential's less what the bare slabs gain in DFT.", "check_against_measurements": {"summary": "The works were compared with published values for 30 pairs. The 6 pairs of solid elements, whose values rest on estimated surface energies, were 0.27 J/m² off (root mean square), but the 24 of a metal on a carbide, nitride or boride, mostly measured as liquid drops and then raised by 28% (the median by which the solid metals' calculated surface energies exceed their liquids' measured surface tensions), were 1.3 J/m² too high on average, and their differences hardly beat predicting none (1.15 against 1.26 J/m²). The work functions of 41 faces, nearly all of elements, were 0.31 eV off, and 0.11 eV too low on average. Works between other compounds, and the distance, are unchecked. About a fifth of the library was added after this comparison: most of its magnets, ordered alloys and semimetals, every crystal of over 24 atoms, and those with Pr, Nd or a noble gas.", "properties": {"work of separation": {"bar": "missed, with an error in a change of 1.18 J/m², against a bar of 0.45 and 1.44 for predicting no change", "least_change_taken_as_resolved": "1.45 J/m²"}, "contact potential": {"bar": "missed, with an error in a change of 0.41 eV, against a bar of 0.30 and 0.82 for predicting no change", "least_change_taken_as_resolved": "0.45 eV"}}}, "warnings": ["Nothing tests how far the two crystals would react in time, or whether this interface could be grown. Other faces, endings or oxygen contents can give very different values."], "substrate": {"formula": "MgCu2", "space_group": "Fd-3m", "lattice_lengths_A": [6.94, 6.94, 6.94], "face": "(111)", "cells_in_the_ending": 1, "outer_planes_before_relaxing": "Cu₃, Mg at 1.5 Å, Cu at 2.0 Å, Mg at 2.5 Å", "on_the_relaxed_bare_face": "each element's outermost atom lies at a depth of 0.0 Å for Cu and 1.3 Å for Mg", "bare_work_function_eV": 4.51}, "film": {"formula": "FeNi3", "space_group": "Pm-3m", "lattice_lengths_A": [3.505, 3.505, 3.505], "face": "(111)", "cells_in_the_ending": 1, "outer_planes_before_relaxing": "FeNi₃, FeNi₃ at 2.0 Å", "on_the_relaxed_bare_face": "each element's outermost atom lies at a depth of 0.0 Å for Fe and 0.0 Å for Ni", "note": "The lattice lengths are the unstrained crystal's, and the bare levels the strained film's.", "bare_work_function_eV": 5.2}, "fit": "1 cell of FeNi₃(111) on 1 of MgCu₂(111), with [01-1] along [10-1], in 20.9 Å² and 42 atoms; the film is strained by −1.0% and −1.0% in the plane and +1.1% along its normal", "values": {"work_of_separation_J_per_m2": 3.76, "shortest_distance_across_A": 2.47, "contact_potential_eV": 0.68}, "standard_errors": {}, "definitions": {"work_of_separation_J_per_m2": "The energy to part the interface into two relaxed slabs, with the film still strained.", "shortest_distance_across_A": "The shortest distance between an atom of the substrate and one of the film.", "contact_potential_eV": "The film's work function less the substrate's, on the bare faces that join."}, "search": ["the learned potential PET-MAD, with D3's dispersion, relaxed 48 placings of 3 pairs of endings, and has a work of separation of 4.37 J/m² for this one", "MgCu₂ ends, before relaxing and in one cell of its face, in Cu₃, Mg at 1.5 Å, Cu at 2.0 Å, Mg at 2.5 Å", "FeNi₃ ends, before relaxing and in one cell of its face, in FeNi₃, FeNi₃ at 2.0 Å", "the potential has no spin, and was given Cr in place of Fe", "in the search, ferromagnetic FeNi₃ kept its bulk's structure throughout"], "other_endings": ["in the same DFT with MgCu₂ ending in Mg, Cu at 0.5 Å, Mg at 1.0 Å, Cu₃ at 2.5 Å, which ranks 0.66 J/m² behind: contact potential +1.18 eV and work of separation 3.12 J/m², with a bare work function of 4.02 eV for MgCu₂ and Fe–Cu nearest across (its joined cell's furthest atom, of Mg, moved 0.36 Å)", "in the same DFT with MgCu₂ ending in Mg, Cu₃ at 1.5 Å, which ranks 0.91 J/m² behind: contact potential +1.91 eV and work of separation 2.95 J/m², with a bare work function of 3.28 eV for MgCu₂ and Ni–Cu nearest across (its joined cell's furthest atom, of Mg, moved 3.12 Å; less sure, for a rearranged joined cell)"], "bonding": "shortest distance across 2.47 Å (Ni–Cu, the film's atom first); contacts within 1.17 times their covalent radii and 0.7 Å of both atoms' shortest: Ni–Cu 28.8 per nm² at 2.47 Å, Fe–Cu 14.4 per nm² at 2.52 Å", "structure": {"cell_A": [[4.907, 0.0, 0.0], [-2.454, 4.25, 0.0], [0.0, 0.0, 35.84]], "symbols": "Mg Cu Mg Cu Cu Cu Mg Cu Mg Cu Cu Cu Mg Cu Mg Cu Cu Cu Fe Ni Ni Ni Fe Ni Ni Ni Fe Ni Ni Ni Fe Ni Ni Ni Fe Ni Ni Ni Fe Ni Ni Ni", "substrate_atoms": 18, "positions_from_the_learned_potential_A": [[2.45, 4.25, 6.65], [-0.0, 2.83, 7.07], [2.45, 1.42, 7.58], [-1.23, 3.54, 9.06], [1.22, 3.54, 9.06], [-0.0, 1.42, 9.06], [2.45, 1.42, 10.58], [2.45, 4.25, 11.05], [-0.0, 2.83, 11.53], [3.68, 0.7, 13.03], [1.22, 0.71, 13.03], [2.45, 2.84, 13.03], [-0.0, 2.83, 14.5], [2.45, 1.42, 14.99], [2.45, 4.25, 15.7], [1.21, 2.13, 16.94], [-1.22, 2.13, 16.94], [-0.0, 4.23, 16.94], [2.45, 4.25, 29.19], [-0.01, 4.25, 29.19], [3.67, 2.12, 29.19], [1.22, 2.12, 29.19], [-0.01, 2.83, 27.15], [2.45, 2.83, 27.15], [1.22, 0.7, 27.15], [3.67, 0.7, 27.15], [2.45, 1.41, 25.1], [-0.01, 1.41, 25.1], [1.22, 3.54, 25.1], [-1.23, 3.54, 25.1], [2.45, 4.25, 23.05], [-0.01, 4.25, 23.05], [3.67, 2.12, 23.05], [1.22, 2.12, 23.05], [-0.01, 2.83, 21.01], [2.45, 2.83, 21.01], [1.22, 0.7, 21.01], [3.67, 0.7, 21.01], [2.45, 1.41, 18.96], [-0.01, 1.41, 18.96], [1.22, 3.54, 18.96], [-1.23, 3.54, 18.96]], "relaxed_positions_A": [[2.45, 4.25, 6.65], [-0.0, 2.83, 7.07], [2.45, 1.42, 7.58], [-1.23, 3.54, 9.06], [1.22, 3.54, 9.06], [-0.0, 1.42, 9.06], [2.45, 1.42, 10.58], [2.45, 4.25, 11.05], [0.0, 2.83, 11.53], [3.68, 0.7, 13.03], [1.22, 0.7, 13.03], [2.45, 2.83, 13.03], [0.0, 2.83, 14.53], [2.45, 1.42, 15.0], [2.45, 4.25, 15.73], [1.21, 2.13, 16.96], [-1.22, 2.13, 16.96], [-0.01, 4.24, 16.96], [2.45, 4.24, 29.16], [-0.0, 4.24, 29.16], [3.68, 2.12, 29.16], [1.23, 2.12, 29.16], [-0.0, 2.83, 27.12], [2.45, 2.83, 27.12], [1.23, 0.7, 27.12], [3.68, 0.7, 27.12], [2.45, 1.41, 25.07], [-0.0, 1.41, 25.07], [1.23, 3.53, 25.07], [-1.23, 3.53, 25.07], [2.45, 4.24, 23.05], [-0.0, 4.24, 23.04], [3.68, 2.12, 23.04], [1.22, 2.12, 23.04], [-0.0, 2.83, 20.95], [2.45, 2.83, 21.03], [1.22, 0.7, 21.03], [3.68, 0.7, 21.03], [2.44, 1.41, 19.04], [-0.01, 1.4, 18.99], [1.23, 3.55, 18.99], [-1.25, 3.55, 18.98]], "largest_force_eV_per_A": 0.02}, "run_times": ["structure search with the learned potential PET-MAD and D3 (42 atoms): 123 s on 16 vCPUs (AMD EPYC).", "r²SCAN+rVV10 relaxation of a slab in our DFT code, 7 runs (18 to 42 atoms): 18 to 341 s each on 16 vCPUs (AMD EPYC, Intel Xeon).", "r²SCAN+rVV10 single point of a slab in our DFT code, 7 runs (18 to 42 atoms): 16 to 462 s each on 16 vCPUs (AMD EPYC, Intel Xeon)."]}